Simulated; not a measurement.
{"property": "adsorption energy", "adsorbate": "Ta(NMe2)5", "adsorbate_name": "pentakis(dimethylamido)tantalum", "adsorbate_formula": "C10H30N5Ta", "surface": "bare β-Ga₂O₃(010)", "series": ["Adsorption of compounds of Ta on bare β-Ga₂O₃(010), changing the ligands", "Adsorption of Ta(NMe2)5 on bare oxides, changing the oxide", "Adsorption of Ta(NMe2)5 on β-Ga₂O₃(010), changing how the surface is ended"], "definition": "The energy of the slab with one adsorbate, less those of the relaxed clean slab and the free adsorbate, so that a negative one means binding. It has no zero-point, thermal or spin–orbit term.", "method": "Plane-wave PAW DFT, with a dipole correction and Gaussian smearing of 0.01 eV, extrapolated to none. r²SCAN+rVV10 relaxed the slabs at a cutoff of 570 eV with the Γ point. rev-vdW-DF2, RPBE-D3, HSE06-D3 and ωB97M-V are self-consistent single points on those structures, at 510 eV (570 for ωB97M-V). D3 is the dftd3 library's, with zero damping for RPBE and Becke–Johnson damping for HSE06. The free adsorbate is in a box, at Γ, relaxed from a conformer that the learned potential OrbMol chose. The DFT code's cutoffs are the middle of a smooth edge, and its single points have its search for lower electronic states. The slab's runs have no spin, and that with the adsorbate was tested for a magnetic state.", "slab": "The slab was cut from the bulk crystal, with 6 planes, of which the lowest 2 are held. Its back is bare and relaxed. Its cell has 48 Ga and 72 O, and one adsorbate on one side, which is 0.73 per nm².", "search": "The learned potential PET-MAD with D3 and another learned potential proposed poses from 240 starts and 48 further moves. DFT took a few steps in 13 trials, and went on to relax 4. The search was for the whole molecule, and didn't look for its reactions, whose products may lie much lower. Starts were put in contact, so a barrier may lie between the gas and a structure here.", "known_errors": "Against 25 measured energies of small molecules on bare MgO, TiO₂ and ZnO, r²SCAN+rVV10 passed our check. It missed them by 0.12 eV on average (20% of their mean), always binding too strongly, and changes between like cases by 0.08 eV (23%). The other methods' errors in the energies were 9% in rev-vdW-DF2, 17% in RPBE-D3, 24% in HSE06-D3 and 19% in ωB97M-V. None of those adsorbates had Ta, so this case counts as unchecked. In 76 adsorptions of molecules on silicon and, less often, its oxide and nitride, mostly weak ones, the mean differences from our values corrected to CCSD(T) were 8% (0.05 eV) for r²SCAN+rVV10, 10% for rev-vdW-DF2, 12% for ωB97M-V, 15% for RPBE-D3 and 17% for HSE06-D3. In 70 random cases, two searches that were at least as thorough as this one differed by over 0.05 eV in five (by up to 1.2 eV, or about 50%), and in a sixth only one of them found a minimum with the molecule whole. So a lower structure is missed in a few per cent or more. In 25 cases, 1.3 to 2 times the area moved the energy by 0.02 eV on average (1%), and 0.19 at most. In 27 cases on nine crystalline faces, a slab half as thick again moved it by 0.01 eV on average (1%) and 0.08 at most, but on rutile TiO₂(110) the thickness moved it by up to 0.3 eV (12%).", "notes": ["The energies here count from a higher, metastable form."], "doubts": ["Some of these results are doubtful; see the notes after them."], "adsorption_energy_eV": {"r²SCAN+rVV10": -3.5, "rev-vdW-DF2": -2.75, "RPBE-D3": -2.51, "HSE06-D3": -3.49, "ωB97M-V": -3.66}, "agreement": "The 5 functionals agree on the sign. They span 1.15 eV, or 33% of r²SCAN+rVV10's value.", "lower_product_from_another_start": {"about": "So in r²SCAN+rVV10 the whole adsorbate is at best metastable. The barrier to this wasn't calculated and may be high, and other products may lie lower.", "binding": "It is split into C8H24N4Ta (bonded to the surface's Ga and O) and C2H6N (bonded to the surface's Ga). Within the adsorbate 1 Ta–N bond opened. Within the slab 1 Ga–O bond opened and 1 Ga–O bond formed.", "energy_from_the_same_zero_eV": {"r²SCAN+rVV10": -5.59, "rev-vdW-DF2": -4.71, "RPBE-D3": -4.32, "HSE06-D3": -5.58, "ωB97M-V": -5.86}}, "in_r²SCAN+rVV10": {"geometry": {"about": "A bond here is a distance within 0.4 Å of the sum of two covalent radii, or 0.3 Å with H.", "binding": "Its Ta is bonded to 1 O of the surface; 2 of its N are each bonded to 1 Ga of the surface.", "bonds_to_the_surface": {"adsorbate Ta (which had bonds to 5 N) to surface O (which had bonds to 2 Ga)": {"ang": [2.08], "bond_index_ICOBI": [0.65]}, "adsorbate N (which had bonds to 2 C and 1 Ta) to surface Ga (which had bonds to 3 O)": {"ang": [1.95, 1.98], "bond_index_ICOBI": [0.67, 0.6]}}, "height_of_its_lowest_N_over_the_outermost_O_ang": 1.8, "its_most_changed_bonds_free_and_adsorbed_ang": {"Ta–N": [[2.042, 2.525], [2.026, 2.435], [2.042, 2.015], [1.985, 2.0]], "C–N": [[1.444, 1.489], [1.448, 1.489], [1.445, 1.478], [1.453, 1.479]], "C–H": [[1.1, 1.082], [1.102, 1.088], [1.091, 1.078], [1.101, 1.089]]}, "largest_move_in_the_slab_but_for_H_ang": {"Ga": 0.62}, "shortest_distance_to_its_periodic_images_ang": 4.08}, "parts_of_the_energy_eV": {"straining_the_slab": 1.68, "straining_the_adsorbate": 4.32, "between_its_periodic_images_without_the_slab": -0.03, "joining_the_two_in_those_shapes": -9.47}, "rVV10's_term_within_the_whole_eV": -1.14, "bader_charges_e": {"net_on_the_adsorbate's_atoms": 0.3, "at_its_closest_bonds_before_and_after": {"adsorbate Ta (which had bonds to 5 N)": [2.64, 2.7], "surface O (which had bonds to 2 Ga)": [-1.24, -1.31], "adsorbate N (which had bonds to 2 C and 1 Ta)": [-1.21, -1.23], "surface Ga (which had bonds to 3 O)": [1.85, 1.86]}}, "dipole_of_the_free_adsorbate_debye": 0.68, "shift_of_the_vacuum_level_on_adsorption_eV": -1.76, "structure": {"about": "In Å, from the slab's nearest atom, with z along the outward normal.", "cell_ang": [[11.595, 0.0, 0.0], [-2.913, 11.854, 0.0], [0.0, 0.0, 32.0]], "adsorbate": ["Ta -0.66 4.37 2.38", "C -3.37 6.19 1.89", "N -1.89 6.39 1.82", "C -1.66 7.59 2.67", "H -3.61 5.14 1.67", "H -3.72 6.35 2.91", "H -3.92 6.90 1.26", "H -1.88 7.35 3.72", "H -2.33 8.40 2.37", "H -0.64 7.94 2.58", "C 2.61 4.74 2.83", "N 1.59 5.48 2.05", "C 1.92 6.91 2.28", "H 3.62 4.96 2.46", "H 2.47 3.67 2.77", "H 2.54 5.04 3.88", "H 1.26 7.56 1.71", "H 2.94 7.10 1.95", "H 1.90 7.14 3.34", "C -3.17 4.14 4.19", "N -2.41 3.64 3.05", "C -3.13 2.50 2.51", "H -2.73 5.05 4.59", "H -3.20 3.38 4.99", "H -4.21 4.34 3.91", "H -3.48 1.84 3.31", "H -2.48 1.88 1.88", "H -4.03 2.80 1.95", "C 1.17 1.97 1.87", "N 0.02 2.50 2.58", "C -0.47 1.39 3.40", "H 1.56 2.74 1.20", "H 0.90 1.08 1.30", "H 1.97 1.70 2.57", "H 0.31 1.08 4.11", "H -1.36 1.65 3.95", "H -0.69 0.53 2.75", "C -0.29 3.99 5.35", "N -0.31 4.98 4.28", "C 0.17 6.22 4.86", "H -0.78 4.40 6.24", "H -0.81 3.08 5.07", "H 0.74 3.73 5.62", "H -0.51 6.52 5.68", "H 1.16 6.09 5.31", "H 0.21 7.02 4.15"], "nearest_atoms_of_the_slab": ["O 0.00 0.00 0.00", "Ga 1.59 5.04 0.15", "Ga -1.45 7.19 0.05", "O -0.17 4.36 0.36", "O 0.08 8.10 0.06", "Ga -4.32 4.68 -0.35", "Ga 2.92 2.03 -0.43", "O -2.91 8.34 -0.13", "O 2.99 3.87 -0.12", "Ga -2.86 1.96 -0.41", "O -2.75 3.82 -0.05", "O -5.56 8.07 0.01", "O 2.85 8.47 0.00", "O -2.85 0.24 0.02", "O 2.96 0.30 0.01", "Ga 4.41 7.69 -0.44", "Ga 0.08 1.07 -1.47", "Ga -4.39 7.97 -1.46", "O -4.17 6.03 -1.56", "O 1.57 2.13 -1.72", "O -5.93 4.16 0.04", "Ga 1.22 8.02 -1.36", "O -1.49 6.10 -1.46", "Ga -2.77 10.13 -0.44", "O 1.54 6.08 -1.38", "O -1.36 2.26 -1.54", "O -5.75 0.16 0.03", "O -4.21 2.20 -1.70"]}}, "orbital_levels_from_the_vacuum_eV": {"about": "A thin slab's edges differ from a thick crystal's, and may be those of either face. An empty level within 1.2 eV of the vacuum is left out.", "r²SCAN+rVV10": {"clean_slab_over_the_whole_zone": {"highest_filled": -6.41, "lowest_empty": -4.49}, "free_adsorbate": {"highest_filled": -4.47}, "with_the_adsorbate_on_the_mesh": {"highest_filled": -4.65, "lowest_empty": -2.66, "shares_of_those_on_the_adsorbate": [0.0, 0.03]}}, "HSE06": {"clean_slab_over_the_whole_zone": {"highest_filled": -7.19, "lowest_empty": -4.08}, "free_adsorbate": {"highest_filled": -5.08}, "with_the_adsorbate_on_the_mesh": {"highest_filled": -5.47, "lowest_empty": -2.29, "shares_of_those_on_the_adsorbate": [0.0, 0.03]}}}, "notes_on_the_results": {"doubts": ["It counts as whole, but has 2 Ta–N bonds stretched by over 18%, and so has gone part of the way to a reaction."]}, "runs_below": "They are those on the slab with its adsorbate, and any that ran out of memory. The references' had like inputs, and are left out with their warnings. The first steps were stopped after six on purpose, which the DFT code can call a failure.", "run_times": ["run in the DFT code that needed more memory, 5 runs: 96 to 1,259 s each on 8 vCPUs (AMD EPYC, Intel Xeon).", "relaxations with a learned potential, and not DFT (166 atoms): 67 s on one shared H100.", "search for poses with the learned potential PET-MAD-S 1.6.0 and D3 (166 atoms): 3,514 s on 16 vCPUs (AMD EPYC).", "r²SCAN+rVV10 first steps from several poses in the DFT code, 4 runs (166 atoms): 232 to 726 s each on 8 vCPUs (AMD EPYC).", "r²SCAN+rVV10 relaxation, 4 runs (166 atoms): 362 to 773 s each on 8 vCPUs (Intel Xeon).", "r²SCAN+rVV10 single point, 2 runs (166 atoms): 191 to 1,095 s each on 16 vCPUs (Intel Xeon).", "rev-vdW-DF2 and RPBE single points, 2 runs (166 atoms): 57 to 72 s each on 8 vCPUs (AMD EPYC).", "HSE06 single point, 2 runs (166 atoms): 522 to 586 s each on 8 vCPUs (AMD EPYC).", "ωB97M-V single point, 2 runs (166 atoms): 1,152 to 2,774 s each on 16 vCPUs (AMD EPYC, Intel Xeon)."]}